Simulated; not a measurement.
{"fragment": "COOH", "formula": "CHO2", "covered_by": "Cl*, 6 in the cell, or 5.9 a nm²", "face": "Ru(0001)", "about": "Part of a network of reactions for the thermal atomic layer deposition of Ru on itself. The slab was cut from the crystal at rev-vdW-DF2's lattice (a = 2.711, c = 4.276 Å), and is 6.4 Å thick, with its lowest 50% of atoms held. In rev-vdW-DF2's tests of this slab with Cl, CO and an adatom, a finer k-mesh than the energies' moved an energy of adsorption by up to 0.01 eV (0.5%), a wider cell (where the site was the same) by 0.01 eV (0.6%), and more held layers by 0.07 eV (3.3%), where the percentages are of those energies' mean size.", "method": "Plane-wave PAW DFT in our DFT code. rev-vdW-DF2 made the structures and vibrations, from starts that learned potentials proposed, and r²SCAN+rVV10, optB88-vdW and RPBE are single points on those structures. optB88-vdW is close kin to rev-vdW-DF2, so their agreement shows little. RPBE has no dispersion, so it binds large fragments too weakly, to the slab and to each other. A star marks what is adsorbed. Energies are electronic, with no zero-point energy unless they say so. PET-MAD ran with D3 dispersion. The slab is Ru64, with its lowest 32 atoms held, in a cell of 1.02 nm² by 22.5 Å, with a dipole correction. Its k-mesh is 2×2 shifted for structures and 3×3 shifted for energies, which are extrapolated from a Gaussian smearing of 0.2 eV. Each energy had a search for lower electronic states. rev-vdW-DF2's also tested for a magnet, and the other methods have spin only where it found one. In a bond or a structure the slab's atoms are marked (s) and the layer's (l), and z is from the slab's highest atom under the layer alone. Atoms count as bonded within 1.22 times the sum of their covalent radii plus 0.1 Å, and hollows of different stacking aren't told apart. Wavenumbers are with the slab held still, so by the reduced mass the stretch of a bond to one of its atoms is too low, by up to about half where that atom is much the lighter. The layer is held still too, so the stretch of a heavy atom's bond to one of its light atoms can be several times too low. The layer's copies are spectators, and whatever the equation names is added to them. Every structure has that same count, which stay whole on the slab but are arranged anew, and its energy is taken against the layer alone, as its own search arranged it, which needn't be the lowest way. What is added can squeeze the spectators into the rest of a small cell, which can cost more than on a wide face at this coverage. Only a metal atom that is added, bare or in a complex, may bond to spectators, and not if one of its ligands is their like. Any other bond to one counts as another species, and so as another step. Whether such a layer would form, or last at a process's temperature, isn't tested here.", "the_layer_alone_in_rev-vdW-DF2": {"copies_by_their_bonds": {"Cl to 3 Ru": 4, "Cl to 2 Ru": 2}}, "known_errors": ["Against 9 binding energies of H, O and small molecules on Ru, Rh and Ir, derived from measurements, the mean absolute error was 0.33 eV (29% of the mean size) in rev-vdW-DF2, 0.49 (43%) in r²SCAN+rVV10, 0.33 (29%) in optB88-vdW and 0.29 (25%) in RPBE. In rev-vdW-DF2, all of them were too strong. RPBE's error is mostly that of NH₃ and two alkanes, which it binds too weakly or not at all. In rev-vdW-DF2, 7 differences between them of over 0.2 eV (0.61 on average) were 25% off, and 100% had the right sign. So rev-vdW-DF2 missed our pass mark (0.2 eV and 25%, with differences under 50% off and 85% right in sign). Trends between faces are barely tested. No measured case had a halogen, a precursor or a large ligand, or was on Mo or a compound.", "That check is of clean faces. Among spectators only two values were checked, water's binding among O on Ru and CO's barrier to burning among O on Rh (with 0.44 of a layer, against the measured 0.5), and the mean absolute error was 0.18 eV (20% of the mean size) in rev-vdW-DF2, 0.33 (37%) in r²SCAN+rVV10, 0.18 (21%) in optB88-vdW and 0.27 (30%) in RPBE. These are too few for a pass.", "A lower arrangement may exist. A fragment that is no step's reactant has seldom had such a start.", "Of 161 random states and tops on covered faces, a search twice as long from another seed found one lower by over 0.1 eV for 29 (18%), by 1.12 eV at most, and only a higher one for 25. It found one for 1 of the 2 that had none.", "In 14 random cases with no spin in the narrower cells, VASP's r²SCAN+rVV10 gave the saddles' heights over their two ends within 0.008 eV of this program's on average (1.0% of their mean size), and 0.04 eV at worst."], "search": "The learned potential PET-MAD relaxed 72 starts, and then 32 changes to the lowest. Some were set aside, as it bonded to a spectator (11 starts). Another learned potential relaxed the lowest again. DFT relaxed 4 of the proposed structures.", "reaction": "2 H2O(g) + CH4(g) → COOH* + 3.5 H2(g)", "its_energy_eV": {"covered": {"rev-vdW-DF2": 1.32, "r²SCAN+rVV10": 1.48, "optB88-vdW": 1.18, "RPBE": 2.3, "range": "1.12 eV, 71% of their mean size (0.30 eV without RPBE)", "signs": "agree"}, "clean": {"rev-vdW-DF2": 1.01, "r²SCAN+rVV10": 1.11, "optB88-vdW": 0.96, "RPBE": 1.88}}, "rise_from_the_clean_face_eV": {"rev-vdW-DF2": 0.3, "r²SCAN+rVV10": 0.38, "optB88-vdW": 0.22, "RPBE": 0.43, "range": "0.21 eV, 63% of their mean size (0.16 eV without RPBE)", "signs": "agree"}, "in_rev-vdW-DF2": {"bonded": "O to 1 Ru; C to 1 Ru", "bonded_on_the_clean_face": "O to 1 Ru; C to 1 Ru", "bonds_to_the_slab_Å": {"O1–Ru(s)": [2.15], "C2–Ru(s)": [2.05]}, "own_bonds_Å": {"O1–C2": 1.27, "C2–O3": 1.33, "O3–H4": 0.98}, "bader_charge_e": -0.34, "bader_charges_e": {"O1": -1.08, "C2": 1.22, "O3": -1.07, "H4": 0.59}, "work_function_eV": {"the_layer_alone": 5.26, "with_it": 5.53}, "wavenumbers_cm-1": "53 152 157 258 351 456 575 705 1136 1225 1430 3548", "to_the_nearest_spectators_Å": ["H4–Cl(l) 2.82", "H4–Cl(l) 3.07", "O1–Cl(l) 3.25"], "structure_Å": "O1 0.00 0.00 2.06; C2 0.60 -1.11 1.92; O3 0.87 -1.75 3.06; H4 1.29 -2.61 2.83; Ru(s) -0.28 0.56 0.00; Ru(s) 1.05 -1.73 0.02; Cl(l) 0.19 -5.10 2.10; Cl(l) 3.82 -4.17 2.06; Cl(l) 2.35 2.24 1.93"}, "run_times": ["a search for a fragment's layers with the learned potential PET-MAD (77 atoms): 969 s on 16 vCPUs (AMD EPYC).", "anneals by molecular dynamics, and relaxations with a learned potential, and not DFT (70 atoms): 92 s on one shared H100.", "relaxations with a learned potential, and not DFT, 2 runs (70 to 74 atoms): 1 to 2 s each on one shared H100.", "rev-vdW-DF2 relaxation of a slab in our DFT code, 8 runs (70 to 74 atoms): 33 to 511 s each on 16 vCPUs (AMD EPYC, Intel Xeon).", "rev-vdW-DF2 single point on a slab in our DFT code, with a search for lower electronic states, 3 runs (70 to 74 atoms): 41 to 286 s each on 16 vCPUs (AMD EPYC, Intel Xeon).", "a search for a fragment's poses with the learned potential PET-MAD (68 atoms): 152 s on 16 vCPUs (AMD EPYC).", "a search for a fragment's poses among spectators with the learned potential PET-MAD (74 atoms): 366 s on 16 vCPUs (AMD EPYC).", "r²SCAN+rVV10 single point on a slab in our DFT code, with a search for lower electronic states, 2 runs (70 to 74 atoms): 151 to 159 s each on 16 vCPUs (AMD EPYC, Intel Xeon).", "optB88-vdW single point on a slab in our DFT code, with a search for lower electronic states, 2 runs (70 to 74 atoms): 43 to 169 s each on 16 vCPUs (AMD EPYC, Intel Xeon).", "RPBE single point on a slab in our DFT code, with a search for lower electronic states, 2 runs (70 to 74 atoms): 26 to 84 s each on 16 vCPUs (AMD EPYC, Intel Xeon).", "rev-vdW-DF2 force constants of an adsorbate by finite differences in our DFT code (74 atoms): 393 s on 16 vCPUs (Intel Xeon)."]}